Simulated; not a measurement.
{"material": "amorphous SiO₂/largely crystalline HfO₂ with an oxide layer of 75% Zr and 25% Sc", "family": "dipole layers between amorphous silica and largely crystalline hafnia", "design": {"dopant": "Zr", "codopant": "Sc", "share": 25}, "added_cations_1e14_per_cm2": {"Sc": 1.81, "Zr": 5.44}, "method": "Learned potentials made this structure. NEP89 quenched the two films, and PET-MAD relaxed them, and then, with every mass set to 25 u, melted the middle of the stack at 5000 K, held it at 3200 K for 4.5 ps, cooled it to 1400 K in 9 ps and then to 100 K, and relaxed it. r²SCAN at 500 eV (PAW, Γ point, dipole correction) then relaxed it for up to 12 steps, towards 0.12 eV/Å. Atoms tagged 0 stayed where the potentials put them, and those tagged 2 moved as one body. The undoped stacks' and crystalline oxides' values were calculated beforehand in the DFT code, with the same PAW files. A threshold shift is the vacuum step of a blank, which is the same stack with a layer of HfO₂, less this stack's.", "check_against_measurements": "This method missed its check: for six elements, differences between mean shifts were 0.32 V off, where 0.25 was allowed and predicting no change gives 0.44. That supports a large change's direction, and not its size. The other quantities are unchecked. Measured with Sc alone, in other stacks: −0.05 V for a whole film of its oxide, with fixed charge taken out (Adachi et al., ECS Transactions 11(4), 157, 2007). No measured shift was compared for Zr.", "limits": "There is no silicon channel, gate metal or fixed charge, and the layer was put at the interface by hand. The potentials have no explicit long-range electrostatics. PET-MAD's energies favour large dipoles more than r²SCAN's do, so it probably exaggerates differences between layers. The slab's free faces can set its gap. The melt's height is fixed by an assumed volume for each oxide, which the added thickness mostly repeats.", "note": "This is one small glass. Its step scatters from glass to glass by 0.6 to 1.2 V, depending on the layer, so only the mean of many is a prediction. A state's shares are as the DFT code divides it among the atoms, and another division would give other shares.", "zero_of_the_shifts": "The blank only adds HfO₂ to HfO₂, which should shift nothing, yet its vacuum step lies 0.26 ± 0.05 V from that of the stack with no layer, for an unknown cause. So the zero of these shifts is unsure by about that much, and those from the blank were mostly more negative than the measured ones. This layer's mean shift is negative from the blank and positive from the stack with no layer, so the calculation doesn't show which way it moves a threshold.", "threshold_shift_of_all_cells_V": {"mean": -0.095, "standard_error": 0.066, "cells": 127, "mean_from_the_stack_with_no_layer": 0.167}, "r2SCAN": {"vacuum_step_hafnia_less_silica_eV": -2.669, "slab_gap_eV": 3.351, "highest_filled_state_shares": {"O": 0.95, "Si": 0.03, "Hf": 0.0, "Sc": 0.01, "Zr": 0.0}, "lowest_empty_state_shares": {"O": 0.4, "Si": 0.0, "Hf": 0.6, "Sc": 0.0, "Zr": 0.0}, "threshold_shift_V": 1.753, "largest_force_left_eV_per_angstrom": 0.263, "dopants": {"Sc": {"effective_coordination_number": 4.41, "oxygen_bond_angstrom": 2.025, "share_of_its_oxygens_on_Si": 0.56, "share_of_its_oxygens_on_Hf": 0.22}, "Zr": {"effective_coordination_number": 4.55, "oxygen_bond_angstrom": 2.033, "share_of_its_oxygens_on_Si": 0.41, "share_of_its_oxygens_on_Hf": 0.52}}, "Si_O_Si_bridges": 40, "oxygens_on_one_Si": 16, "O_O_bonds": 0}, "structure_from_the_learned_potentials": {"cell_angstrom": [10.5, 10.5, 29.0], "elements": "O O O O O O O O O O Si O O Si O Si O Si Si Si O O Si O Si Si O O O O O O O O O Si Si Si Si O O O O Si Si Si Si O O O O O O Si O Si Si Si O Si Si O O O Si O O O O O O O O O Hf O O Hf O O O O Hf Hf O Hf Hf O O O O O O O Hf Hf Hf O O O Hf O O O O Hf O O O O O Hf Hf O O O O Hf O O O Hf Hf O O Hf Hf O O O Hf O Hf O O Hf Hf O Hf O Hf O O O O O Sc O O Zr O O O Zr O Zr O O Zr Sc Zr O O O O Zr O", "tags": "11111101011001100110110011000111111010000000110010101101010001010100000021221212222211112112111112211221111222121222221121212211222221111121221111111111111111111111111", "positions_angstrom": [[0.525, 4.641, 13.255], [0.571, 8.604, 15.028], [9.329, 0.054, 10.984], [1.301, 0.494, 10.092], [10.038, 4.599, 10.821], [6.114, 9.895, 15.274], [4.453, 9.65, 6.795], [7.292, 0.711, 13.074], [8.537, 1.467, 6.346], [0.176, 8.329, 11.892], [3.184, 4.166, 14.761], [7.376, 3.233, 5.034], [0.946, 4.693, 7.035], [3.298, 1.152, 14.826], [5.64, 0.01, 10.55], [6.876, 3.673, 8.957], [5.668, 2.308, 6.558], [4.929, 9.259, 11.324], [1.761, 2.096, 10.342], [7.638, 4.477, 6.074], [7.534, 4.686, 10.006], [6.959, 2.114, 9.475], [7.037, 1.801, 5.819], [3.736, 7.984, 8.854], [5.918, 0.035, 13.816], [10.357, 10.35, 9.643], [4.227, 7.091, 6.447], [0.634, 2.072, 6.627], [2.06, 8.692, 6.929], [5.436, 9.343, 12.87], [3.433, 4.575, 13.252], [4.088, 5.68, 10.37], [9.324, 6.772, 13.574], [0.762, 2.508, 11.564], [9.016, 3.05, 12.758], [10.15, 5.696, 7.059], [9.235, 7.624, 12.179], [1.544, 3.213, 7.365], [5.978, 0.838, 9.206], [6.539, 0.26, 5.442], [0.088, 8.867, 8.761], [5.784, 6.479, 8.424], [7.687, 3.846, 7.572], [4.573, 2.698, 7.684], [9.749, 9.646, 15.202], [4.736, 6.912, 9.62], [0.469, 8.68, 7.179], [9.09, 5.178, 5.934], [5.483, 7.887, 10.696], [5.279, 3.87, 8.599], [3.312, 9.303, 11.483], [10.352, 9.984, 6.403], [3.225, 2.432, 10.864], [8.645, 10.332, 12.472], [9.738, 0.863, 8.534], [10.353, 3.7, 12.132], [5.798, 6.813, 6.817], [8.962, 5.477, 10.037], [4.536, 1.378, 8.64], [9.944, 0.983, 6.933], [3.575, 8.362, 7.265], [8.727, 6.828, 10.88], [6.461, 5.6, 5.988], [2.644, 2.598, 14.799], [6.073, 9.755, 6.658], [2.343, 10.406, 14.316], [9.519, 5.755, 8.552], [6.605, 8.215, 6.506], [3.15, 3.108, 7.024], [6.627, 10.364, 8.074], [1.504, 2.949, 8.952], [10.481, 7.232, 6.662], [4.839, 1.286, 22.149], [5.948, 3.502, 12.278], [1.336, 8.007, 23.539], [1.334, 9.261, 21.956], [1.3, 2.184, 18.272], [6.585, 5.423, 22.438], [3.248, 0.661, 16.427], [1.339, 6.536, 22.151], [6.585, 4.048, 23.909], [8.332, 9.263, 21.956], [10.086, 5.424, 22.439], [4.838, 2.756, 23.54], [3.086, 7.813, 20.1], [10.033, 0.999, 18.455], [1.243, 3.653, 19.806], [9.952, 5.093, 19.998], [8.336, 6.539, 22.148], [6.796, 2.455, 15.496], [2.109, 5.123, 15.528], [1.339, 4.01, 21.959], [6.63, 7.876, 20.111], [3.15, 5.162, 20.321], [1.914, 9.478, 16.295], [1.431, 8.953, 19.842], [3.124, 6.291, 18.678], [3.088, 1.608, 23.966], [3.086, 4.049, 23.917], [3.088, 2.668, 19.996], [8.316, 3.687, 19.752], [10.081, 1.61, 23.966], [3.088, 6.86, 23.966], [6.585, 5.122, 20.33], [1.45, 5.068, 18.375], [6.578, 6.365, 18.669], [9.984, 6.204, 16.278], [6.586, 9.3, 23.914], [8.336, 1.291, 22.14], [4.836, 6.538, 22.147], [3.221, 10.421, 20.194], [10.084, 0.173, 22.439], [4.884, 3.688, 19.858], [6.585, 6.857, 23.966], [10.086, 6.859, 23.965], [4.842, 9.262, 21.954], [4.833, 4.011, 21.958], [3.086, 0.174, 22.439], [1.601, 10.17, 18.227], [7.609, 4.654, 18.025], [1.335, 1.286, 22.156], [4.889, 8.973, 19.904], [4.838, 8.007, 23.538], [6.486, 10.418, 20.347], [3.086, 9.3, 23.908], [8.336, 2.757, 23.535], [6.674, 1.043, 18.701], [7.349, 4.903, 14.792], [8.336, 4.015, 21.953], [6.591, 1.606, 23.963], [8.335, 8.008, 23.54], [10.084, 4.051, 23.91], [6.588, 0.171, 22.438], [4.523, 4.219, 15.668], [4.963, 2.203, 18.273], [10.331, 6.404, 18.298], [8.47, 8.798, 19.856], [8.425, 7.228, 18.452], [1.336, 2.759, 23.543], [1.505, 7.625, 18.015], [3.087, 5.421, 22.443], [10.081, 9.301, 23.911], [10.194, 10.35, 20.18], [3.499, 8.324, 16.121], [8.129, 8.799, 12.435], [10.036, 2.537, 19.995], [8.263, 6.764, 15.372], [8.286, 10.15, 18.416], [5.234, 10.03, 18.13], [5.366, 8.614, 16.558], [10.29, 7.799, 19.939], [6.468, 6.87, 16.543], [4.72, 1.142, 14.022], [0.823, 6.161, 14.446], [9.693, 10.447, 13.744], [1.855, 8.974, 12.762], [2.202, 7.27, 13.494], [8.354, 2.148, 18.223], [3.107, 1.228, 18.518], [4.171, 4.062, 11.537], [6.33, 4.118, 16.34], [10.346, 0.102, 16.41], [6.628, 2.56, 20.114], [4.823, 7.526, 18.386], [8.5, 8.738, 15.56], [7.246, 3.144, 13.576], [4.835, 5.022, 18.312]]}, "structure_after_r2SCAN": {"cell_angstrom": [10.5, 10.5, 29.0], "elements": "O O O O O O O O O O Si O O Si O Si O Si Si Si O O Si O Si Si O O O O O O O O O Si Si Si Si O O O O Si Si Si Si O O O O O O Si O Si Si Si O Si Si O O O Si O O O O O O O O O Hf O O Hf O O O O Hf Hf O Hf Hf O O O O O O O Hf Hf Hf O O O Hf O O O O Hf O O O O O Hf Hf O O O O Hf O O O Hf Hf O O Hf Hf O O O Hf O Hf O O Hf Hf O Hf O Hf O O O O O Sc O O Zr O O O Zr O Zr O O Zr Sc Zr O O O O Zr O", "tags": "11111101011001100110110011000111111010000000110010101101010001010100000021221212222211112112111112211221111222121222221121212211222221111121221111111111111111111111111", "positions_angstrom": [[0.527, 4.258, 13.31], [1.03, 8.618, 14.688], [9.413, 0.042, 10.889], [1.398, 0.43, 9.982], [10.15, 4.638, 10.829], [6.638, 9.94, 15.103], [4.453, 9.65, 6.795], [7.53, 0.659, 12.878], [8.537, 1.467, 6.346], [0.352, 8.417, 11.559], [3.616, 4.167, 14.606], [7.376, 3.233, 5.034], [0.946, 4.693, 7.035], [3.69, 1.133, 14.592], [5.783, 0.007, 10.567], [6.876, 3.673, 8.957], [5.668, 2.308, 6.558], [5.088, 9.233, 11.288], [1.791, 2.027, 10.275], [7.638, 4.477, 6.074], [7.588, 4.647, 10.018], [6.954, 2.118, 9.467], [7.037, 1.801, 5.819], [3.736, 7.984, 8.854], [6.24, -0.025, 13.66], [10.418, 10.329, 9.584], [4.227, 7.091, 6.447], [0.634, 2.072, 6.627], [2.06, 8.692, 6.929], [5.627, 9.254, 12.833], [3.194, 4.634, 13.12], [4.021, 5.721, 10.321], [9.894, 6.71, 13.302], [0.736, 2.366, 11.456], [8.921, 2.933, 12.411], [10.15, 5.696, 7.059], [9.518, 7.615, 12.003], [1.544, 3.213, 7.365], [5.978, 0.838, 9.206], [6.539, 0.26, 5.442], [0.088, 8.867, 8.761], [5.784, 6.479, 8.424], [7.687, 3.846, 7.572], [4.573, 2.698, 7.684], [10.176, 9.564, 14.983], [4.741, 6.926, 9.594], [0.469, 8.68, 7.179], [9.09, 5.178, 5.934], [5.57, 7.843, 10.661], [5.279, 3.87, 8.599], [3.493, 9.388, 11.37], [10.352, 9.984, 6.403], [3.229, 2.401, 10.846], [8.878, 10.284, 12.385], [9.738, 0.863, 8.534], [10.346, 3.561, 12.028], [5.798, 6.813, 6.817], [9.009, 5.441, 10.031], [4.536, 1.378, 8.64], [9.944, 0.983, 6.933], [3.575, 8.362, 7.265], [8.784, 6.821, 10.824], [6.461, 5.6, 5.988], [3.099, 2.606, 14.731], [6.073, 9.755, 6.658], [2.714, 10.434, 14.055], [9.519, 5.755, 8.552], [6.605, 8.215, 6.506], [3.15, 3.108, 7.024], [6.627, 10.364, 8.074], [1.504, 2.949, 8.952], [10.481, 7.232, 6.662], [5.483, 1.148, 21.73], [5.86, 3.561, 12.144], [1.98, 7.87, 23.119], [1.978, 9.123, 21.536], [1.908, 2.076, 17.9], [7.229, 5.285, 22.019], [3.776, 0.535, 16.133], [1.983, 6.398, 21.731], [7.229, 3.91, 23.489], [8.976, 9.125, 21.536], [10.73, 5.287, 22.019], [5.482, 2.618, 23.121], [3.694, 7.671, 19.647], [10.633, 0.885, 18.088], [1.841, 3.507, 19.42], [10.551, 4.965, 19.629], [8.98, 6.401, 21.729], [7.175, 2.382, 15.36], [2.741, 5.194, 15.512], [1.983, 3.872, 21.539], [7.255, 7.766, 19.724], [3.86, 5.059, 19.876], [2.43, 9.352, 15.955], [2.039, 8.8, 19.445], [3.727, 6.158, 18.2], [3.732, 1.47, 23.547], [3.73, 3.911, 23.497], [3.688, 2.547, 19.641], [8.931, 3.561, 19.339], [10.725, 1.472, 23.546], [3.732, 6.722, 23.547], [7.191, 4.997, 19.915], [2.043, 4.96, 18.062], [7.228, 6.277, 18.294], [10.602, 6.038, 15.913], [7.23, 9.162, 23.494], [8.98, 1.153, 21.72], [5.48, 6.4, 21.728], [3.846, 10.278, 19.819], [10.728, 0.036, 22.02], [5.484, 3.566, 19.442], [7.229, 6.719, 23.546], [10.73, 6.721, 23.545], [5.486, 9.124, 21.534], [5.477, 3.873, 21.538], [3.73, 0.036, 22.019], [2.174, 10.059, 17.882], [8.283, 4.581, 17.638], [1.979, 1.148, 21.736], [5.506, 8.848, 19.491], [5.482, 7.869, 23.119], [7.105, 10.311, 19.919], [3.73, 9.162, 23.488], [8.98, 2.62, 23.115], [7.271, 0.937, 18.249], [7.83, 4.773, 14.454], [8.98, 3.877, 21.533], [7.235, 1.468, 23.544], [8.979, 7.87, 23.12], [10.728, 3.913, 23.49], [7.232, 0.033, 22.018], [5.159, 4.239, 15.015], [5.523, 2.081, 17.905], [10.937, 6.272, 17.895], [9.091, 8.694, 19.449], [9.042, 7.146, 18.04], [1.98, 2.621, 23.123], [2.084, 7.517, 17.584], [3.731, 5.283, 22.024], [10.725, 9.163, 23.491], [10.801, 10.211, 19.804], [4.055, 8.244, 15.733], [8.408, 8.734, 12.462], [10.645, 2.41, 19.638], [8.863, 6.571, 15.05], [8.891, 10.049, 18.033], [5.816, 9.892, 17.74], [5.929, 8.443, 16.159], [10.901, 7.664, 19.546], [7.032, 6.693, 16.173], [5.122, 1.164, 13.809], [1.409, 5.834, 14.05], [9.989, 10.448, 13.593], [1.996, 8.981, 12.537], [2.428, 7.223, 13.054], [8.975, 2.042, 17.834], [3.7, 1.093, 18.175], [4.12, 4.084, 11.386], [6.836, 4.12, 16.074], [10.852, 0.01, 16.152], [7.238, 2.441, 19.677], [5.448, 7.388, 17.994], [8.995, 8.577, 15.365], [7.234, 3.047, 13.342], [5.47, 4.862, 17.83]]}, "run_times": ["melt and quench of 2 cells with the learned potential PET-MAD, 64 runs (167 atoms): 2,352 to 5,204 s each on 4 vCPUs (AMD EPYC, Intel Xeon).", "r²SCAN relaxation, 128 runs (167 atoms): 99 to 1,208 s each on 16 vCPUs (AMD EPYC, Intel Xeon).", "HSE06 single point, 4 runs (167 atoms): 460 to 646 s each on 16 vCPUs (AMD EPYC)."]}